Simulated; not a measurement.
{"formula": "SrZnSn(PO4)2", "space_group": "P-1", "property": "Mössbauer parameters", "of": {"nucleus": "119Sn"}, "method": {"name": "r²SCAN", "program": "dft", "known_error": "In our tests its isomer shifts missed 27 measured ones by 0.12 mm/s on average, and its splittings were typically a quarter off, and too large for tin(II)."}, "notes": ["The parameters are for atoms at rest. Velocities are for the γ ray of 23.87 keV. The splitting has the sign of eQVzz, for the excited level's tabulated quadrupole moment Q of −132 mb (Stone, IAEA, INDC(NDS)-0833, 2021).", "The isomer shift is against CaSnO₃ or SnO₂, from the density at the nucleus by a straight line that is fitted to the measured shifts of 27 sites. How well it ranks similar crystals hasn't been tested.", "Spin–orbit coupling is left out, which can move the gradients at and beside Sn. In our tests it moved some heavy elements' by next to nothing, and Bi's in Bi₂Se₃ by over half.", "The remaining notes are on the crystal's structure and ground state.", "The gap in r²SCAN is typically 20 to 30% too narrow, by our tests."], "caution": "The crystal's structure or ground state is in some doubt; see the notes after the results.", "values": {"sites": {"Sn": {"isomer_shift_mm_per_s": 3.08, "quadrupole_splitting_mm_per_s": 2.07, "Vzz_1e21_V_per_m2": -24.9, "asymmetry": 0.15, "Vzz_axis": "at 42° to its shortest bond (to O)"}}}, "structure": {"cell": {"a": 5.344, "b": 8.291, "c": 10.247, "alpha": 119.62, "beta": 107.89, "gamma": 86.65}, "sites": [["Sr", "2i", 0.1144, 0.2467, 0.5088], ["Zn", "2i", 0.3986, 0.1935, 0.8894], ["Sn", "2i", -0.0085, 0.7239, 0.8855], ["P", "2i", 0.1808, 0.7267, 0.245], ["P", "2i", 0.451, 0.7588, 0.7365], ["O", "2i", 0.0514, 0.2962, 0.9014], ["O", "2i", 0.1332, 0.5615, 0.2698], ["O", "2i", 0.1703, 0.902, 0.3937], ["O", "2i", 0.3065, 0.2492, 0.317], ["O", "2i", 0.3044, 0.9285, 0.7501], ["O", "2i", 0.244, 0.5912, 0.633], ["O", "2i", 0.4473, 0.7145, 0.2126], ["O", "2i", 0.5942, 0.7774, 0.9041]], "relaxed_in": "r²SCAN", "starting_structure": "a calculated one from the Materials Project"}, "ground_state": {"method": "r²SCAN", "program": "dft", "energy_above_hull_meV_per_atom": 38, "magnetic_order": "none"}, "notes_on_the_results": {"notes": ["By Löwdin's projections, Sn's valence shell holds 1.67 s and 1.38 p electrons, of which the p orbital along the axis of Vzz holds 0.66 electrons, and the two across it 0.36 each on average. These counts move charge from anions to cations, so they compare only between sites with like neighbours, and to about 0.03 electron. In our tests such counts followed large changes of a gradient, but not always those of about 10%. In a few test crystals an s electron was worth about +3.6 mm/s of shift, and a p electron −0.4.", "The remaining notes are on the crystal's structure and ground state.", "The crystal's relaxation moved far from the starting structure."]}, "run_times": {"this_property": ["r²SCAN single point with electric field gradients (26 atoms, 112 k-points): 12 s on 16 vCPUs (AMD EPYC).", "r²SCAN single point (26 atoms, 112 k-points): 25 s on 16 vCPUs (AMD EPYC).", "Together these used 9.9 vCPU-minutes."]}}